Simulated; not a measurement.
{"formula": "MgGeO3", "space_group": "R-3", "property": "point defect", "of": {"defect": "Sb on Ge's site"}, "method": {"name": "HSE06 supercell at one k-point, with the atoms held where r²SCAN left them after a search in PBEsol, and corrected for its size", "program": "VASP 6.6.1, with our DFT code for the band gap and the permittivities, and pydefect 0.10.1 for the correction", "known_error": "Twenty donors' levels were 0.13 eV from measured ones on average, but the eight deeper than 0.1 eV were 0.3 off and the worst 1.2."}, "notes": ["Charges from +1 to −1 were calculated, in a supercell of 80 atoms whose images lie 9.9 Å apart. There, at one mean-value k-point, away from Γ, VASP relaxed eleven defect structures with PBEsol, and then, with r²SCAN, the best at each charge that the defect held. A relaxation stops, often at its first step in the second functional, once it is predicted to gain under 4 meV more in the first or 8 meV in the second, and that gain is counted. One that runs out of steps may have up to 50 meV left. The size correction (after Kumagai and Oba) uses a static permittivity of 10.2.", "Only the nearest neighbours are listed, so longer bonds may be left out.", "The remaining notes are on the crystal's structure and ground state.", "The measured crystal that matches it was made under high pressure, and may be only metastable at normal pressure.", "A real form can lie above another if it is made at high pressure or temperature. DFT can also misrank two forms, as r²SCAN puts rutile above anatase, and hcp Co above bcc.", "The gap in r²SCAN is typically 20 to 30% too narrow, by our tests."], "caution": "Some of these results are doubtful; see the notes after them.", "structure": {"cell": {"a": 4.943, "c": 13.749}, "sites": [["Mg", "6c", 0, 0, 0.1415], ["Ge", "6c", 0, 0, 0.3463], ["O", "18f", 0.0175, 0.3759, 0.9227]], "relaxed_in": "r²SCAN", "starting_structure": "a measured one from the Crystallography Open Database"}, "values": {"host_band_gap_eV": 5.94, "stable_charges": [1, -1], "further_charges_may_be_stable": true, "transition_levels": [{"charges": "+1/-1", "above_valence_band_eV": 5.13, "below_conduction_band_eV": 0.81}]}, "ground_state": {"method": "r²SCAN", "program": "our DFT code", "energy_above_hull_meV_per_atom": 9, "magnetic_order": "none"}, "notes_on_the_results": {"notes": ["VASP then ran HSE06 on three of the defect's structures and on the perfect cell, with the atoms held. Those are the states that were stable in r²SCAN or might become so, and the hybrid hasn't tested any other charge. The valence-band top is the perfect cell's highest level, moved by r²SCAN's step from its k-point to the true top, and the gap of 5.9 eV is HSE06's by our DFT code.", "As the Fermi level rises through the gap, the defect's charge goes from +1 to −1. (+1/−1) lies 5.13 eV above the valence-band top and 0.81 eV below the conduction-band bottom. It takes more than one electron at once, but there the charge 0 lies 0.09 eV higher, so near that a negative U isn't shown.", "Counting from the valence-band top, the study from r²SCAN's energies, in the same gap, has (+1/0) at 4.45 eV; (0/−1) unsettled at 5.78 eV. That study's energy at a charge of 0 isn't plain r²SCAN's, whose self-interaction tends to spread a carrier. The trapped electron's energy is taken from its orbital, as calculated in the same structure without that carrier. Not all of that study's levels are settled.", "At a charge of +1, it has 6 O at 1.95 to 2.01 Å, where Ge had 6 O at 1.86 to 1.95 Å. At a charge of −1, it has 6 O at 2.15 to 2.24 Å, where Ge had 6 O at 1.86 to 1.95 Å, and lies 0.3 Å off the site.", "With self-interaction taken out, the study in r²SCAN traps an electron 1.49 eV from the conduction-band bottom, at a charge of 0. Methods can differ by half an eV or more on such a carrier, even on one structure.", "HSE06 often makes so wide a gap too narrow, by a few tenths of an eV or, in the widest, by over 2 eV, so levels may lie further from one edge or both than is given, and one just inside the true gap may be missed.", "The remaining notes are on the crystal's structure and ground state.", "The crystal lies 9 meV per atom above another structure of this formula, a measured one (COD 9000963) in space group C2/c."]}, "run_times": {"this_property": ["Our DFT code, r²SCAN single point (10 atoms, 100 k-points): 6 s on 4 vCPUs (AMD EPYC).", "Our DFT code, HSE06 single point with band energies (10 atoms, 4×4×4 k-mesh, bands at 2 k-points): 13 s on 16 vCPUs (AMD EPYC).", "Our DFT code, r²SCAN single point with band energies (10 atoms, 6×6×6 k-mesh, bands at 4 k-points): 7 s on 4 vCPUs (AMD EPYC).", "Our DFT code, r²SCAN DFPT Γ-point phonons, permittivity and Born charges with their ground state (10 atoms, 100 k-points, further k-points of its own for the field's response): 8 s on 16 vCPUs (AMD EPYC).", "pydefect, finite-size charge corrections, 17 runs: 2 to 3 s each on 4 vCPUs, summing to 45 s.", "Its runs, timed or not, include those on the perfect crystal, and the semilocal search for the defect's structures."]}}